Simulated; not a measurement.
{"formula": "PbAs2O6", "space_group": "P-31m", "property": "orbital make-up of the electronic states", "method": {"name": "r²SCAN, with Löwdin's projections of the states", "program": "our DFT code", "known_error": "In our tests on 61 crystals, our DFT code and VASP agreed within 0.05 eV on a centre and 1 point on a share nine times in ten, but another choice of orbitals often changes a share by 10 to 60% of itself, and typically moves a centre by 0.1 eV, or by 0.3 for an early metal's d and 0.7 for a metal's p."}, "notes": ["Our DFT code projects the states on free atoms' orbitals, made orthogonal by Löwdin's method, and our own script averages over energy, so counts and shares are approximate.", "A shell's centre is the mean energy of the middle 80% of its filled states, over all its element's atoms, and its marks are the means around their 10% and 90% points. Its count includes its share of the bonds, so a formally empty shell has one too.", "What a shell has below the lowest energy that is counted, as in the 2s bands of N, O and F, is left out, so its count can be short.", "Energies are from the valence-band top, and states are counted down to −12 eV, or −17 for Pb 6s and As 4s. A shell may have gaps between its marks, so its centre is a mean and needn't be a level. Weight in a distant band can pull a mark far out, and the centre too.", "The shares of the highest filled and the lowest empty state are means over any states that are degenerate with them. Those within 0.3 eV can differ, since a flatter band nearby can outweigh that state.", "The rest of the states lies in shells that aren't named, such as most elements' outer s, or in no orbital, as between the atoms.", "These states are calculated without spin–orbit coupling, which would split Pb 6p.", "The remaining notes are on the crystal's structure and ground state.", "The gap in r²SCAN is typically 20 to 30% too narrow, by our tests.", "With spin–orbit coupling a gap in r²SCAN is usually too narrow, so it needn't be nearer the real one than the gap without."], "structure": {"cell": {"a": 4.889, "c": 5.528}, "sites": [["Pb", "1a", 0, 0, 0], ["As", "2d", "1/3", "2/3", 0.5], ["O", "6k", 0.3841, 0, 0.3127]], "relaxed_in": "r²SCAN", "starting_structure": "a calculated one from the Materials Project"}, "values": {"filled_shells": {"Pb 6s": {"electrons_per_atom": 1.9, "centre_eV": -5.2, "lower_mark_eV": -8.3, "upper_mark_eV": -0.6}, "Pb 6p": {"electrons_per_atom": 0.8, "centre_eV": -3.86, "lower_mark_eV": -6.9, "upper_mark_eV": -2.1}, "As 4s": {"electrons_per_atom": 0.7, "centre_eV": -10.34, "lower_mark_eV": -12.1, "upper_mark_eV": -7.9}, "As 4p": {"electrons_per_atom": 1.2, "centre_eV": -6.1, "lower_mark_eV": -7.7, "upper_mark_eV": -4.0}, "O 2p": {"electrons_per_atom": 4.9, "centre_eV": -3.4, "lower_mark_eV": -7.4, "upper_mark_eV": -1.4}}, "shares_within_0.3_eV_of_the_valence_band_top_percent": {"O 2p": 71, "Pb 6s": 26, "Pb 6p": 1, "the rest": 3}, "shares_within_0.3_eV_of_the_conduction_band_bottom_percent": {"As 4s": 32, "O 2p": 26, "Pb 6p": 21, "the rest": 21}, "shares_of_the_highest_filled_state_percent": {"O 2p": 72, "Pb 6s": 26, "the rest": 2}, "shares_of_the_lowest_empty_state_percent": {"As 4s": 32, "Pb 6p": 23, "O 2p": 22, "the rest": 23}}, "ground_state": {"method": "r²SCAN", "program": "our DFT code", "energy_above_hull_meV_per_atom": 0, "magnetic_order": "none"}, "run_times": {"this_property": ["Our DFT code, r²SCAN single point with density of states (9 atoms, 180 k-points, 1,690-point k-mesh for the density of states): 5 s on 16 vCPUs (AMD EPYC)."]}}